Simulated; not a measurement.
{"formula": "C12H12F3NO3S", "space_group": "P1", "property": "relaxed structure and formation energy", "method": {"name": "r²SCAN+rVV10", "program": "dft", "known_error": "On molecular and organic crystals with hydrogen in our tests, none with a Hubbard U, it put 14 formation energies 0.1 eV per atom below their measured enthalpies, and made volumes 5% too small, on average. Its competing phases and elements may have used any of our builds. Put on one zero, their energies agreed within 0.13 meV per atom in nine of ten, but about one magnetic run in fifty ended in another state."}, "notes": ["The hull is built from a list of measured and predicted phases of these elements, in the same method. Most of those were relaxed by a learned potential and then loosely by DFT, which in a few left the potential's cell as it was.", "The formation energy leaves out zero-point energy, which matters with so much hydrogen.", "The cohesive energy is relative to free atoms, and not to free molecules.", "An organic compound can lie far above the hull and still keep, since its bonds change only over high barriers.", "The groups are judged by their atoms' distances, and leave out bonds to metals.", "A label such as C1 counts that element's sites, in the structure's order.", "The formation energy is relative to graphite, H₂ molecules, O₂ molecules, N₂ molecules, orthorhombic S₈ and F₂ molecules.", "Our list of phases has no other structure of this formula, so none was compared.", "In a crystal of molecules, the gap in r²SCAN+rVV10 was typically 35 to 45% narrower than by G₀W₀ in our tests."], "caution": "Some of these results are doubtful; see the notes after them.", "structure": {"cell": {"a": 4.902, "b": 6.372, "c": 10.794, "alpha": 83.55, "beta": 74.28, "gamma": 67.28}, "sites": [["C", "1a", 0, 0, 0], ["C", "1a", 0.0169, 0.1669, 0.0674], ["C", "1a", 0.0834, 0.349, 0.7202], ["C", "1a", 0.1921, 0.3816, 0.4787], ["C", "1a", 0.1466, 0.7701, 0.0236], ["C", "1a", 0.1835, 0.1008, 0.1596], ["C", "1a", 0.3301, 0.311, 0.5927], ["C", "1a", 0.3136, 0.9474, 0.6797], ["C", "1a", 0.3108, 0.7075, 0.117], ["C", "1a", 0.3345, 0.8706, 0.1854], ["C", "1a", 0.5177, 0.0555, 0.5887], ["C", "1a", 0.52, 0.803, 0.2833], ["H", "1a", 0.1601, 0.3964, 0.795], ["H", "1a", 0.1367, 0.6433, 0.9682], ["H", "1a", 0.2018, 0.2293, 0.2112], ["H", "1a", 0.4631, 0.4154, 0.5894], ["H", "1a", 0.3722, 0.8202, 0.3809], ["H", "1a", 0.4253, 0.5284, 0.1356], ["H", "1a", 0.5958, -0.0184, 0.4934], ["H", "1a", 0.7189, 0.0141, 0.6257], ["H", "1a", 0.679, 0.6267, 0.2718], ["H", "1a", 0.6502, 0.9118, 0.2753], ["H", "1a", 0.8632, 0.4782, 0.7143], ["H", "1a", 0.9053, 0.3452, 0.0459], ["O", "1a", 0.3578, 0.7467, 0.6927], ["O", "1a", 0.5755, 0.3062, 0.9051], ["O", "1a", 0.731, 0.8995, 0.8503], ["N", "1a", 0.0613, 0.123, 0.7477], ["S", "1a", 0.8056, 0.0825, 0.8781], ["F", "1a", 0.4104, 0.3428, 0.3668], ["F", "1a", 1.0158, 0.2653, 0.4719], ["F", "1a", 1.015, 0.6037, 0.4796]], "relaxed_in": "r²SCAN+rVV10", "before_relaxation": {"source": "a measured one from the Crystallography Open Database", "space_group": "P1", "cell": {"a": 5.114, "b": 6.345, "c": 11.289, "alpha": 82.58, "beta": 79.06, "gamma": 68.12}, "sites": [["C", "1a", 0, 0, 0], ["C", "1a", 0.0051, 0.1677, 0.0649], ["C", "1a", 0.0249, 0.3625, 0.7348], ["C", "1a", 0.0807, 0.4214, 0.5088], ["C", "1a", 0.1545, 0.7738, 0.025], ["C", "1a", 0.1718, 0.1083, 0.1549], ["C", "1a", 0.2328, 0.3363, 0.6161], ["C", "1a", 0.2413, 0.965, 0.7002], ["C", "1a", 0.3182, 0.7198, 0.1169], ["C", "1a", 0.3294, 0.8819, 0.1822], ["C", "1a", 0.4096, 0.0831, 0.6129], ["C", "1a", 0.5182, 0.8206, 0.2805], ["H", "1a", 0.097, 0.4046, 0.7981], ["H", "1a", 0.149, 0.6609, 0.9816], ["H", "1a", 0.1788, 0.221, 0.198], ["H", "1a", 0.3582, 0.4208, 0.6172], ["H", "1a", 0.4009, 0.8588, 0.3574], ["H", "1a", 0.4241, 0.5679, 0.1348], ["H", "1a", 0.4401, 0.0329, 0.5321], ["H", "1a", 0.5935, 0.0514, 0.6369], ["H", "1a", 0.6274, 0.6604, 0.2825], ["H", "1a", 0.6451, 0.9042, 0.2633], ["H", "1a", 0.8392, 0.4755, 0.7248], ["H", "1a", 0.8971, 0.3195, 0.0479], ["O", "1a", 0.2927, 0.7629, 0.7157], ["O", "1a", 0.5732, 0.2921, 0.9039], ["O", "1a", 0.7303, 0.8898, 0.8593], ["N", "1a", 0.011, 0.1312, 0.7618], ["S", "1a", 0.7952, 0.0777, 0.8823], ["F", "1a", 0.2614, 0.3944, 0.4044], ["F", "1a", 0.909, 0.3118, 0.4999], ["F", "1a", 0.9263, 0.6421, 0.5099]]}}, "values": {"formation_energy_eV_per_atom": -0.449, "energy_above_hull_meV_per_atom": 260, "cohesive_energy_eV_per_atom": 4.81, "band_gap_eV": 4.22, "gap_is_direct": true, "least_direct_gap_eV": 4.22, "density_g_per_cm3": 1.7, "volume_Å3_per_atom": 9.35, "magnetic_order": "none", "covalent_groups_of_non_metals_per_formula_unit": {"C12H12F3NO3S": 1}, "dimensions_of_bonding": 0, "is_polar": true, "nearest_neighbours_Å": {"C–H": 1.08, "C–O": 1.21, "C–F": 1.34, "C–C": 1.38, "C–N": 1.39, "O–S": 1.43}, "neighbours": {"C1": "2 C at 1.39 Å (121° apart) and 1 S at 1.75 Å", "C2, C5, C6 and C9": "1 H at 1.08 Å and 2 C at 1.38 to 1.40 Å (C–C–C 119 to 121°)", "C3": "2 H at 1.09 Å (109° apart), 1 N at 1.48 Å and 1 C at 1.54 Å (N–C–C 103°)", "C4": "3 F (1 at 1.34, 1 at 1.35 and 1 at 1.36 Å) and 1 C at 1.50 Å", "C7": "1 H at 1.09 Å and 3 C (1 at 1.50, 1 at 1.53 and 1 at 1.54 Å)", "C8": "1 O at 1.21 Å, 1 N at 1.39 Å and 1 C at 1.51 Å", "C10": "3 C (2 at 1.40 and 1 at 1.50 Å)", "C11": "2 H at 1.09 Å (107° apart) and 2 C at 1.51 and 1.53 Å (C–C–C 106°)", "C12": "3 H at 1.09 Å and 1 C at 1.50 Å", "H1, H2, H3, H4, H5, H6, H7, H8, H9, H10, H11 and H12": "1 C at 1.08 to 1.09 Å", "O1": "1 C at 1.21 Å", "O2 and O3": "1 S at 1.43 to 1.44 Å", "N": "2 C at 1.39 and 1.48 Å (113° apart) and 1 S at 1.68 Å", "S": "2 O at 1.43 and 1.44 Å (121° apart), 1 N at 1.68 Å and 1 C at 1.75 Å", "F1, F2 and F3": "1 C at 1.34 to 1.36 Å"}, "lowest_mixture_of_other_formulas": [{"formula": "C", "share_of_atoms": 0.375}, {"formula": "NH4HF2", "space_group": "Pmna", "share_of_atoms": 0.25, "formation_energy_eV_per_atom": -1.183, "structure_is_from": "the Materials Project"}, {"formula": "H2O", "space_group": "R-3", "share_of_atoms": 0.188, "formation_energy_eV_per_atom": -1.067, "structure_is_from": "the Materials Project"}, {"formula": "(H3O)F", "space_group": "Pnma", "share_of_atoms": 0.156, "formation_energy_eV_per_atom": -1.363, "structure_is_from": "the Materials Project"}, {"formula": "S", "share_of_atoms": 0.031}], "energy_above_that_mixture_meV_per_atom": 260}, "measured": ["Measured at an unlisted temperature: a = 5.114 Å, b = 6.345 Å, c = 11.289 Å, α = 82.58°, β = 79.06° and γ = 68.12° (Wen et al., ACS Catalysis, 2013; COD 4507772). The relaxed volume is 10.1% smaller. In the measured cell, the relaxed fractional coordinates put the farthest atom 0.57 Å from its measured place.", "Measured: volume 10.41 Å³/atom (293 K, diffraction)."], "notes_on_the_results": {"notes": ["DFT reaches this structure both by itself and after a learned potential has taken the relaxation's first steps. No distortion of lower symmetry was looked for, except any that an order of spins or orbitals brings, so the crystal may be unstable against one.", "The crystal's relaxation moved far from the starting structure.", "Its volume ends 10% smaller than in the measured structure from which it began. The calculation leaves out thermal and zero-point expansion.", "The strongest bonds, judged by their lengths, form separate C₁₂H₁₂O₃NSF₃ groups, and the shortest contact between those is H–H at 2.18 Å. Between atoms other than H it is C–O at 3.02 Å.", "No moments survive from a start with parallel spins.", "The band gap is direct, at the zone-boundary point k = (0.5, 0.5, 0.5). Here k is in the reciprocal axes of the conventional cell."]}, "run_times": {"relaxation_and_ground_state": ["The learned potential PET-MAD, first guess at the structure, which DFT may not use (32 atoms): 29 s on 4 vCPUs (AMD EPYC).", "r²SCAN+rVV10 single point, 2 runs (32 atoms, 30 k-points, spin-polarised): 12 to 15 s each on 16 vCPUs (AMD EPYC).", "r²SCAN+rVV10 relaxation, 5 runs (32 atoms): from 10 s (32 k-points, 2 steps) to 29 s (30 k-points, 14 steps) on 16 vCPUs (AMD EPYC), summing to 89 s.", "r²SCAN+rVV10 single point with band energies, 2 runs (32 atoms, 32 k-points): 10 s (bands at 32 k-points) and 24 s (bands at 143 k-points) on 16 vCPUs (AMD EPYC).", "Together these used 42 vCPU-minutes."]}}